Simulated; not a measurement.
{"title": "Solution and diffusion of O in amorphous W₃₉Si₂₃N₃₈", "host": "amorphous W₃₉Si₂₃N₃₈", "guest": "O", "method": "Plane-wave PAW DFT in VASP 6.6.1, as means over periodic cells of 100 to 120 atoms that learned potentials quenched. The learned potential PET-MAD-S 1.6 mapped the guest's sites and hops. r²SCAN chose among them, and relaxed the lowest site and the highest saddle. PBEsol and RPBE are single points on those structures, scaled to their own volumes of the host, and may themselves prefer others. The searches, relaxations and vibrations used 400 eV, the k-point (¼, ¼, ¼), Gaussian smearing of 0.15 eV and, for most elements, cheaper PAW files. The final single points used 500 eV, a shifted 2×2×2 mesh and smearing of 0.1 eV, extrapolated to none, with the files N_GW_new, O_GW_new, Si, W_sv. Atoms were moved without spin. r²SCAN's final run was repeated from starting moments for the glass alone, and for another structure if that or a rough test of its own gained over 0.01 eV. The lower counts, and the other methods have no spin. r²SCAN favours moments, so a few μB in a cell needn't mean that the real glass is magnetic. The potential's own forces on the glass alone were subtracted from it, and we added weak springs against the glass's rearrangements, which it puts too low. Sites and tops were ranked by DFT's single points, less the potential's estimate of their further relaxation, and it also chose the steps of DFT's relaxations. The highest saddle was converged on DFT's forces, has a negative curvature along its mode, and was relaxed to both sides. The energies of the other sites and tops are r²SCAN's single points at structures that the potential relaxed, and so are too high, and can lie over the converged saddle. The chain's neighbours and jumps are all the potential's, and its sample of places is spread evenly over the potential's ranking.", "lab_check": "This sort of case hasn't been checked against measurements. For H in metallic glasses, the same calculation mostly gave barriers that were too high, by 30 to 80%, and too low a D.", "known_errors": "Six cells with H, O or F were repeated in r²SCAN in four ways: on a 3×3×3 mesh, at 600 eV with more exact PAW files, relaxed on the final settings, and in a second program (our DFT code). The activation energy of diffusion moved by at most 0.08 eV or 6%, and the solution energy by at most 0.03 eV or 14% for H, and 0.11 eV or 3% for O and F. The search can err by more. A harder map, from another seed, changed neither energy in three cells with H. In six with O or F it left the solution energy alone, and changed the activation energy by −7 to +3%, or once by −13% through a fall of the glass's own. In three with Cl it moved the solution energy by −0.9 to +0.2 eV (up to 70%), and the activation energy by −8 to +39%. Relaxing four more sites in DFT gave a lower total energy in 2 of 12 cells with O or F, by 8 and 24% of the activation energy, perhaps through falls of the glass's own. No other guest had these tests. They came before a further search, with the guest in each host atom's place, which a cell names if it had it. Between the cells of one glass, the activation energy of diffusion has a standard deviation of about 15%. The solution energy's is 0.06 eV for H in alloys and 0.2 eV in nitrides and carbides (of a typical 0.4 eV), 0.2 to 0.3 eV for N, O and F (about 10%), 0.3 to 0.4 eV for B, C and Cl (35 to 50%), and 0.2, 0.45 and 0.7 eV for He, S and Ar (about 20%). Br's is 0.7 eV, as large as its typical value. A smaller difference between two hosts may be chance.", "the_host": {"cells": "3 periodic cells with no surface, chosen from four or five for a low energy and no strong Bragg peak, though so small a cell can be partly ordered or demixed. Learned potentials quenched them from the melt (NEP89, under 1 GPa, at about 7 and 30 K/ps), with springs to keep hot anions from pairing. The learned PET-MAD-S 1.6 annealed each briefly and kept whichever of 330 or more local disturbances, swaps of unlike atoms among them, lowered it, and r²SCAN relaxed it to about zero stress, in our DFT code, which also gave its density and modulus. Such a glass can still settle further, and a deposited film can be more porous, less pure or crystalline.", "atoms_in_a_cell": {"N": 43, "Si": 26, "W": 43}, "density_g_cm3": 10.99, "rough_bulk_modulus_GPa": 190.0, "N_within_2.2_Å_of_a_Si_by_cell": [2.5, 2.2, 2.2]}, "definitions": "The guest is one added, neutral atom in a cell of fixed size. No atom is taken out, so a slow reaction with the film could end lower. Its solution energy is that of the lowest site found, over the glass and one atom's share of triplet O₂ gas, in the same method. The activation energy of permeation is that of the highest saddle on the lowest chain of hops found that repeats without end, in whichever direction is easiest, from the same zero, and can be negative. That of diffusion is the difference of the two. Both are for a dilute guest that has found the lowest site, with no pores, surfaces or other guests, and none of the three includes vibrations. A chain restores the glass once in each period, so any easier way that leaves it changed, as by trading places with its atoms, is missed. Sites at which the potential shows that the glass has had a fall of its own aren't used. Where DFT still finds that the glass's moves at the site or the saddle lower it without the guest, that energy counts from the lower glass. The guest's own damage can hide such a fall, and none is taken out of the total energies of the chain and the other places. Vibrations are the guest's own, harmonic, with the host held, and at the saddle the two highest count. All three can be real there, since the unstable mode also moves the host. A zero-point term is to be added to its energy. D can be off by several orders of magnitude, and by most when cold. It's the chain's mean squared jump times the quantum harmonic rate from the lowest site over the highest saddle, with no tunnelling, no other sites filled and no other saddles. Its mean over the cells is geometric. A partial volume comes from the rise in pressure and the host's rough bulk modulus, and so does the estimated change at a relaxed volume, which isn't included in any value. Neighbours are at most 15% farther than the nearest atom, or 28% once each distance is divided by the sum of the two covalent radii. atoms_near gives the x, y and z from the guest, in Å, of the atoms within 3.4 Å. Charges are Bader's.", "means_over_the_cells": {"solution_energy_eV": {"r²SCAN": -3.89, "PBEsol": -3.73, "RPBE": -3.31}, "activation_energy_of_permeation_eV": {"r²SCAN": -0.51, "PBEsol": -0.65, "RPBE": -0.06}, "activation_energy_of_diffusion_eV": {"r²SCAN": 3.38, "PBEsol": 3.08, "RPBE": 3.25}, "zero-point_terms_eV": {"r²SCAN": {"solution_energy": 0.05, "activation_energy_of_permeation": 0.02, "activation_energy_of_diffusion": -0.03}}, "log10_of_D_in_m²_per_s": {"25 °C": {"r²SCAN": -63.4, "PBEsol": -58.4, "RPBE": -61.2, "spread": 5.0}, "100 °C": {"r²SCAN": -52.0, "PBEsol": -48.0, "RPBE": -50.2, "spread": 4.0}, "400 °C": {"r²SCAN": -31.7, "PBEsol": -29.5, "RPBE": -30.7, "spread": 2.2}}, "log10_of_the_ideal_gas's_pressure_in_bar_that_half_fills_the_lowest_site": {"25 °C": {"r²SCAN": -120.7, "PBEsol": -115.4, "RPBE": -101.3, "spread": 19.4}, "100 °C": {"r²SCAN": -94.5, "PBEsol": -90.3, "RPBE": -79.0, "spread": 15.5}, "400 °C": {"r²SCAN": -48.1, "PBEsol": -45.8, "RPBE": -39.5, "spread": 8.6}}}, "methods_agree_on_the_sign_of": {"solution_energy": true, "activation_energy_of_permeation": true}, "methods'_spread_as_a_%_of_the_activation_energy_of_diffusion": 9, "by_cell": {"cell 1": {"search": "On the potential, 220 starts, 100 shakes of the lower sites and 564 rough paths gave sites at 138 places over 1 Å apart, and 60 saddles. No saddles were found to join 17 of the paths that were refined, which count by their highest points. In its further search for the lowest site, 1266 starts had the guest in a host atom's place, and that atom in a hole beside it.", "solution_energy_eV": {"r²SCAN": -4.4, "PBEsol": -4.17, "RPBE": -3.71}, "activation_energy_of_permeation_eV": {"r²SCAN": -0.83, "PBEsol": -0.99, "RPBE": -0.32}, "activation_energy_of_diffusion_eV": {"r²SCAN": 3.57, "PBEsol": 3.18, "RPBE": 3.39}, "r²SCAN": {"lowest_site": {"neighbours_Å": "Si 1.69, Si 1.74, W 2.17", "charge_e": -1.58, "cell's_moment_μB": {"with_the_guest": 0.0, "glass_alone": 0.0}, "wavenumbers_per_cm": "431, 478, 755", "partial_volume_Å³": 7.8, "estimated_change_at_a_relaxed_volume_eV": -0.09, "host's_largest_move_Å": "Si 1.00", "without_the_guest": "the glass relaxes to another state, at +0.04 eV on the searches' settings", "atoms_near": "Si -1.05 0.49 1.22; Si 0.04 -0.51 -1.66; W 0.32 2.14 -0.18; N 0.12 1.59 1.94; N 1.78 -1.73 0.41; N -1.71 -0.42 -1.84; N -1.96 1.64 0.27; N 2.32 1.30 -0.02; Si 2.66 -0.24 0.72; N -1.83 -0.73 1.99; Si 0.85 -2.58 1.67; W -1.89 1.59 -2.02; N -0.52 -3.24 0.88"}, "highest_saddle": {"neighbours_Å": "Si 1.78, Si 1.89, W 2.44", "charge_e": -1.52, "cell's_moment_μB": {"with_the_guest": 0.0, "glass_alone": 0.0}, "wavenumbers_per_cm": "310, 394, 544", "partial_volume_Å³": -4.3, "estimated_change_at_a_relaxed_volume_eV": 0.03, "host's_largest_move_Å": "N 0.74", "without_the_guest": "the glass relaxes back", "atoms_near": "Si -0.55 1.02 1.36; Si 0.97 -1.35 0.90; N -0.78 -0.60 2.17; W 0.02 0.41 -2.41; N 2.35 -0.72 0.13; N 0.94 2.02 1.36; N -1.63 -2.13 -0.24; N -2.24 1.19 0.97; Si 2.26 -1.00 -1.63; N -1.83 1.51 -1.96; W -2.69 -1.09 1.26; Si -2.90 1.22 -0.61; N 0.93 -3.07 0.33; N -1.47 -1.04 -2.70"}, "total_energies_over_the_lowest_site's_on_the_searches'_settings_eV": {"an_even_sample_of_the_places": [["1 Si, 1 W", 1.61], ["1 Si, 3 W", 2.32], ["3 W", 2.07], ["1 Si, 2 W", 2.84], ["1 Si, 3 W", 2.92], ["1 Si, 4 W", 3.48], ["1 Si, 3 W", 3.41], ["1 N, 1 Si", 4.22], ["1 N, 1 Si, 1 W", 5.13], ["1 N, 3 W", 5.75]], "one_period_of_the_chain": [{"from": "1 Si, 1 W", "site_eV": 1.33, "jump_Å": 2.4, "through": "2 Si, 1 W", "converged_saddle_eV": 3.68}, {"from": "3 Si, 1 W", "site_eV": 1.42, "jump_Å": 2.3, "through": "1 Si, 1 W", "top_eV": 3.47}, {"from": "2 Si", "site_eV": 2.05, "jump_Å": 0.2, "through": "2 Si", "top_eV": 2.72}, {"from": "2 Si", "site_eV": 2.22, "jump_Å": 0.9, "saddle": "none on the potential"}, {"from": "2 Si", "site_eV": 3.18, "jump_Å": 2.5, "through": "2 Si", "rough_path's_top_eV": 3.68}, {"from": "1 Si, 2 W", "site_eV": 2.95, "jump_Å": 0.4, "through": "1 Si, 2 W", "top_eV": 3.01}, {"from": "1 Si, 2 W", "site_eV": 3.13, "jump_Å": 0.1, "saddle": "none on the potential"}, {"from": "1 Si, 2 W", "site_eV": 2.47, "jump_Å": 1.8, "through": "1 Si, 3 W", "rough_path's_top_eV": 3.0}, {"from": "1 Si, 2 W", "site_eV": 2.36, "jump_Å": 3.3, "through": "1 Si, 3 W", "rough_path's_top_eV": 3.54}, {"from": "1 Si, 2 W", "site_eV": 1.85, "jump_Å": 0.8, "through": "1 Si, 2 W", "top_eV": 1.71}, {"from": "1 Si, 2 W", "site_eV": 1.6, "jump_Å": 0.9, "through": "1 Si, 3 W", "top_eV": 1.77}, {"from": "1 Si, 2 W", "site_eV": 1.89, "jump_Å": 0.4, "through": "1 Si, 2 W", "top_eV": 1.97}, {"from": "1 Si, 2 W", "site_eV": 1.87, "jump_Å": 2.0, "through": "1 Si, 2 W", "top_eV": 3.26}, {"from": "1 Si, 2 W", "site_eV": 1.1, "jump_Å": 3.1, "through": "1 Si, 2 W", "top_eV": 3.46}, {"from": "2 Si, 3 W", "site_eV": 2.47, "jump_Å": 2.2, "through": "3 W", "rough_path's_top_eV": 2.68}, {"from": "1 Si, 3 W", "site_eV": 2.59, "jump_Å": 1.8, "through": "1 Si, 4 W", "top_eV": 2.98}, {"from": "1 Si, 3 W", "site_eV": 2.29, "jump_Å": 1.5, "through": "1 Si, 2 W", "top_eV": 2.52}, {"from": "2 Si, 2 W", "site_eV": 2.48, "jump_Å": 0.9, "through": "2 Si, 2 W", "top_eV": 2.5}, {"from": "1 Si, 2 W", "site_eV": 1.9, "jump_Å": 1.4, "through": "1 Si, 2 W", "top_eV": 3.33}, {"from": "1 Si, 2 W", "site_eV": 3.3, "jump_Å": 1.1, "through": "1 Si, 2 W", "top_eV": 3.19}, {"from": "1 Si, 3 W", "site_eV": 2.61, "jump_Å": 1.5, "through": "1 Si, 2 W", "top_eV": 3.43}, {"from": "2 Si, 2 W", "site_eV": 2.7, "jump_Å": 1.5, "through": "2 Si, 3 W", "rough_path's_top_eV": 3.47}, {"from": "1 Si, 3 W", "site_eV": 2.32, "jump_Å": 2.6, "through": "1 Si, 2 W", "rough_path's_top_eV": 2.61}, {"from": "1 Si, 2 W", "site_eV": 1.44, "jump_Å": 0.0, "saddle": "none on the potential"}, {"from": "1 Si, 2 W", "site_eV": 1.92, "jump_Å": 0.1, "through": "1 Si, 2 W", "top_eV": 1.82}, {"from": "1 Si, 2 W", "site_eV": 1.29, "jump_Å": 1.1, "through": "1 Si, 1 W", "top_eV": 1.71}, {"from": "1 Si, 1 W", "site_eV": 1.66, "jump_Å": 0.8, "through": "1 W", "rough_path's_top_eV": 2.12}]}}}, "cell 2": {"search": "On the potential, 220 starts, 100 shakes of the lower sites and 783 rough paths gave sites at 138 places over 1 Å apart, and 93 saddles. No saddles were found to join 30 of the paths that were refined, which count by their highest points. Of its 241 minima, 2 weren't used, as the glass there had made a move that, on the potential, also lowers it without the guest. In its further search for the lowest site, 1243 starts had the guest in a host atom's place, and that atom in a hole beside it.", "solution_energy_eV": {"r²SCAN": -3.59, "PBEsol": -3.5, "RPBE": -2.99}, "activation_energy_of_permeation_eV": {"r²SCAN": -0.51, "PBEsol": -0.76, "RPBE": -0.13}, "activation_energy_of_diffusion_eV": {"r²SCAN": 3.07, "PBEsol": 2.74, "RPBE": 2.86}, "r²SCAN": {"lowest_site": {"neighbours_Å": "Si 1.69, Si 1.70, W 2.31", "charge_e": -1.61, "cell's_moment_μB": {"with_the_guest": 0.0, "glass_alone": 0.0}, "wavenumbers_per_cm": "379, 469, 739", "partial_volume_Å³": 11.4, "estimated_change_at_a_relaxed_volume_eV": -0.13, "host's_largest_move_Å": "N 2.64", "without_the_guest": "the glass relaxes to another state, at +0.89 eV on the searches' settings", "atoms_near": "Si -1.51 0.71 -0.26; Si 0.90 -1.10 -0.93; W 1.33 1.90 0.05; N 0.53 1.82 -1.80; N -2.33 -0.41 -1.29; N 2.41 -1.24 -0.13; N -0.07 -2.50 -1.06; N 0.32 2.14 1.71; N 1.20 -0.60 -2.54; N -2.66 1.31 0.97; Si 0.57 0.81 -3.20"}, "highest_saddle": {"neighbours_Å": "Si 1.70, Si 1.81", "charge_e": -1.57, "cell's_moment_μB": {"with_the_guest": 0.0, "glass_alone": 0.0}, "wavenumbers_per_cm": "266, 532, 645", "partial_volume_Å³": 5.2, "estimated_change_at_a_relaxed_volume_eV": -0.04, "host's_largest_move_Å": "Si 0.98", "without_the_guest": "the glass relaxes to another state, at +0.89 eV on the searches' settings", "atoms_near": "Si -0.47 1.27 1.03; Si -0.41 -1.30 1.19; N -0.11 0.05 2.34; N 0.66 -2.29 0.15; Si 1.93 -1.35 -0.57; N -2.20 -0.98 0.98; N -0.88 1.50 -1.97; N 2.57 -0.10 -1.56; N 1.64 2.54 -0.82; N -0.82 3.07 0.27; Si 0.53 2.36 -2.17; W -2.33 2.21 -0.62; Si -3.25 -0.82 -0.41; N 2.97 -1.42 0.80"}, "total_energies_over_the_lowest_site's_on_the_searches'_settings_eV": {"an_even_sample_of_the_places": [["4 W", 1.28], ["1 Si, 2 W", 1.53], ["3 Si", 1.48], ["1 Si, 3 W", 2.2], ["1 Si, 3 W", 3.01], ["4 W", 2.88], ["1 N, 4 W", 3.72], ["1 Si, 2 W", 3.93], ["1 N, 2 W", 4.7], ["1 N, 2 W", 5.05]], "one_period_of_the_chain": [{"from": "2 Si", "site_eV": 2.89, "jump_Å": 0.8, "through": "2 Si", "converged_saddle_eV": 3.25}, {"from": "2 Si", "site_eV": 3.7, "jump_Å": 0.9, "saddle": "none in DFT"}, {"from": "1 Si, 1 W", "site_eV": 2.79, "jump_Å": 1.7, "through": "1 Si, 1 W", "top_eV": 3.35}, {"from": "1 Si, 2 W", "site_eV": 1.8, "jump_Å": 0.9, "through": "1 Si, 3 W", "top_eV": 2.58}, {"from": "1 Si, 2 W", "site_eV": 2.49, "jump_Å": 1.8, "through": "1 Si, 2 W", "converged_saddle_eV": 3.25}, {"from": "4 W", "site_eV": 2.38, "jump_Å": 3.3, "through": "1 Si, 2 W", "top_eV": 3.54}, {"from": "4 W", "site_eV": 0.85, "jump_Å": 2.1, "through": "1 W", "top_eV": 2.45}, {"from": "3 W", "site_eV": 1.27, "jump_Å": 0.1, "through": "3 W", "top_eV": 1.34}, {"from": "3 W", "site_eV": 1.35, "jump_Å": 2.0, "through": "2 W", "rough_path's_top_eV": 2.87}, {"from": "1 Si, 4 W", "site_eV": 2.19, "jump_Å": 0.9, "through": "1 Si, 3 W", "top_eV": 2.38}, {"from": "3 W", "site_eV": 2.45, "jump_Å": 1.0, "through": "2 W", "top_eV": 2.37}, {"from": "3 W", "site_eV": 1.17, "jump_Å": 0.0, "through": "3 W", "top_eV": 1.12}, {"from": "3 W", "site_eV": 0.97, "jump_Å": 2.4, "through": "1 Si, 3 W", "top_eV": 2.53}, {"from": "1 Si, 2 W", "site_eV": 1.93, "jump_Å": 2.0, "through": "1 Si, 1 W", "rough_path's_top_eV": 2.6}, {"from": "2 Si, 1 W", "site_eV": 2.0, "jump_Å": 1.6, "through": "2 Si, 1 W", "rough_path's_top_eV": 2.23}, {"from": "2 Si", "site_eV": 1.41, "jump_Å": 0.9, "through": "2 Si", "top_eV": 1.56}, {"from": "2 Si, 1 W", "site_eV": 1.53, "jump_Å": 0.1, "through": "2 Si, 1 W", "top_eV": 1.62}, {"from": "2 Si, 1 W", "site_eV": 1.62, "jump_Å": 1.5, "through": "2 Si, 1 W", "rough_path's_top_eV": 2.48}, {"from": "2 Si", "site_eV": 1.72, "jump_Å": 1.0, "through": "2 Si", "top_eV": 1.88}, {"from": "2 Si", "site_eV": 1.24, "jump_Å": 0.0, "through": "2 Si", "top_eV": 1.23}, {"from": "2 Si", "site_eV": 1.12, "jump_Å": 1.5, "through": "2 Si", "top_eV": 2.62}, {"from": "2 Si", "site_eV": 1.88, "jump_Å": 0.1, "through": "2 Si", "top_eV": 2.02}, {"from": "2 Si", "site_eV": 2.18, "jump_Å": 1.3, "through": "1 Si, 1 W", "rough_path's_top_eV": 2.96}, {"from": "2 Si", "site_eV": 2.9, "jump_Å": 0.5, "through": "2 Si", "top_eV": 3.09}]}}}, "cell 3": {"search": "On the potential, 220 starts, 100 shakes of the lower sites and 505 rough paths gave sites at 134 places over 1 Å apart, and 64 saddles. No saddles were found to join 27 of the paths that were refined, which count by their highest points. In its further search for the lowest site, 1266 starts had the guest in a host atom's place, and that atom in a hole beside it.", "solution_energy_eV": {"r²SCAN": -3.67, "PBEsol": -3.52, "RPBE": -3.23}, "activation_energy_of_permeation_eV": {"r²SCAN": -0.18, "PBEsol": -0.19, "RPBE": 0.25}, "activation_energy_of_diffusion_eV": {"r²SCAN": 3.48, "PBEsol": 3.33, "RPBE": 3.48}, "r²SCAN": {"lowest_site": {"neighbours_Å": "Si 1.61, Si 1.62", "charge_e": -1.64, "cell's_moment_μB": {"with_the_guest": 0.0, "glass_alone": 0.0}, "wavenumbers_per_cm": "290, 369, 1036", "partial_volume_Å³": 19.7, "estimated_change_at_a_relaxed_volume_eV": -0.26, "host's_largest_move_Å": "N 2.08", "without_the_guest": "the glass relaxes to another state, at +1.30 eV on the searches' settings", "atoms_near": "Si -0.57 0.66 1.36; Si 0.50 0.05 -1.53; N -0.51 1.34 -2.05; N -1.17 -0.77 2.11; N 0.85 1.38 2.02; N 0.09 -1.45 -2.16; Si -1.35 -1.98 -1.42; N 2.17 0.28 -1.76; N -1.78 1.84 1.60; N -1.19 -2.78 0.11; N 2.73 -1.26 0.37; N -2.63 -0.82 -1.44; Si -1.03 -2.40 1.76; Si 2.37 1.77 1.31"}, "highest_saddle": {"neighbours_Å": "Si 1.70, Si 1.76, Si 1.83, W 2.42", "charge_e": -1.71, "cell's_moment_μB": {"with_the_guest": 0.0, "glass_alone": 0.0}, "wavenumbers_per_cm": "61i, 456, 716", "partial_volume_Å³": 10.8, "estimated_change_at_a_relaxed_volume_eV": -0.1, "host's_largest_move_Å": "Si 0.47", "without_the_guest": "the glass relaxes back", "atoms_near": "Si 0.04 -1.30 -1.10; Si -0.81 0.31 1.53; Si 1.20 0.92 -1.02; W 0.65 -1.96 1.27; N -2.33 0.43 0.66; N 0.18 1.77 1.71; W 2.66 -1.17 -0.39; W -0.96 0.94 -2.63; Si -2.97 -0.96 -0.26; W 2.39 1.69 1.15; Si -0.43 3.01 -1.22"}, "total_energies_over_the_lowest_site's_on_the_searches'_settings_eV": {"an_even_sample_of_the_places": [["2 Si, 1 W", 1.05], ["4 W", 1.91], ["1 Si, 2 W", 2.52], ["1 Si, 2 W", 2.54], ["4 W", 2.78], ["1 Si, 3 W", 2.34], ["1 Si, 4 W", 3.08], ["1 N, 2 W", 3.93], ["1 N, 4 W", 4.43], ["1 N, 1 Si", 5.62]], "one_period_of_the_chain": [{"from": "2 Si, 1 W", "site_eV": 2.16, "jump_Å": 1.9, "through": "2 Si, 1 W", "converged_saddle_eV": 3.48}, {"from": "2 Si, 1 W", "site_eV": 2.57, "jump_Å": 1.3, "through": "1 Si, 1 W", "rough_path's_top_eV": 2.62}, {"from": "1 Si, 2 W", "site_eV": 2.1, "jump_Å": 0.5, "through": "1 Si, 1 W", "top_eV": 2.15}, {"from": "1 Si, 1 W", "site_eV": 2.15, "jump_Å": 0.9, "through": "1 Si, 1 W", "top_eV": 2.35}, {"from": "2 Si, 1 W", "site_eV": 1.97, "jump_Å": 2.2, "through": "1 Si, 2 W", "rough_path's_top_eV": 2.63}, {"from": "1 Si, 2 W", "site_eV": 2.54, "jump_Å": 2.3, "through": "1 Si, 1 W", "rough_path's_top_eV": 3.04}, {"from": "3 W", "site_eV": 1.78, "jump_Å": 2.3, "through": "2 W", "top_eV": 3.55}, {"from": "3 W", "site_eV": 0.89, "jump_Å": 2.6, "through": "2 W", "rough_path's_top_eV": 3.23}, {"from": "3 W", "site_eV": 1.49, "jump_Å": 1.3, "through": "4 W", "top_eV": 2.77}, {"from": "3 W", "site_eV": 2.78, "jump_Å": 1.3, "through": "1 Si, 3 W", "top_eV": 2.9}, {"from": "1 Si, 3 W", "site_eV": 2.8, "jump_Å": 1.0, "through": "1 Si, 3 W", "top_eV": 3.09}, {"from": "1 Si, 3 W", "site_eV": 2.85, "jump_Å": 1.5, "through": "1 N, 2 Si, 3 W", "rough_path's_top_eV": 3.34}, {"from": "1 Si, 3 W", "site_eV": 2.61, "jump_Å": 2.3, "through": "2 N, 1 Si, 3 W", "rough_path's_top_eV": 2.71}, {"from": "1 Si, 2 W", "site_eV": 1.0, "jump_Å": 1.6, "through": "1 Si, 3 W", "top_eV": 2.63}, {"from": "2 Si, 2 W", "site_eV": 2.16, "jump_Å": 0.7, "through": "2 Si, 2 W", "top_eV": 3.16}, {"from": "2 Si, 1 W", "site_eV": 3.05, "jump_Å": 1.2, "through": "2 Si, 1 W", "top_eV": 3.1}, {"from": "1 Si, 2 W", "site_eV": 2.07, "jump_Å": 1.8, "through": "1 Si, 1 W", "top_eV": 3.09}]}}}}, "doubts": ["Some of these results are doubtful; see the notes after them."], "notes_on_the_results": {"doubts": ["In cell 2, at the lowest site one of the host's N atoms has moved 2.6 Å, to another place. The search can miss lower sites of that sort, and the way to this one wasn't calculated.", "In cell 3, the guest at another site set off a fall of the glass's own, of 0.59 eV in r²SCAN on the searches' settings, so this cell isn't fully settled. Counted from that lower glass, the site was less deep. That glass's own saddles weren't calculated, so the activation energies are unsure by about as much as the fall.", "In cell 3, at the lowest site one of the host's N atoms has moved 2.1 Å, to another place. The search can miss lower sites of that sort, and the way to this one wasn't calculated.", "In cell 3, a hop that seemed lower was passed over, as DFT's runs on it didn't converge, so a lower chain may be missed."]}, "run_times": ["r²SCAN relaxation of the glass alone, in VASP, 3 runs (112 atoms): 473 to 508 s each on 16 vCPUs (AMD EPYC).", "a map of the guest's sites and hops on the learned potential PET-MAD-S 1.6, 3 runs (113 atoms): 4,319 to 7,889 s each on 32 vCPUs (AMD EPYC, Intel Xeon).", "r²SCAN single points, relaxations and vibrations at the guest's sites, in VASP, 8 runs (113 atoms): 503 to 2,511 s each on 32 vCPUs (AMD EPYC, Intel Xeon).", "final r²SCAN single point without spin, in VASP, 13 runs (112 to 113 atoms): 670 to 1,453 s each on 32 vCPUs (AMD EPYC, Intel Xeon).", "final r²SCAN single point with spin, in VASP, 3 runs (112 atoms): 1,921 to 2,222 s each on 32 vCPUs (AMD EPYC, Intel Xeon).", "r²SCAN single points with and without spin, in VASP, 10 runs (112 to 113 atoms): 377 to 615 s each on 16 vCPUs (AMD EPYC, Intel Xeon).", "final PBEsol single point without spin, in VASP, 13 runs (112 to 113 atoms): 301 to 576 s each on 32 vCPUs (AMD EPYC, Intel Xeon).", "final RPBE single point without spin, in VASP, 13 runs (112 to 113 atoms): 351 to 1,200 s each on 32 vCPUs (AMD EPYC, Intel Xeon).", "r²SCAN relaxation of the glass with its guest taken out, in VASP, 33 runs (112 atoms): 428 to 1,861 s each on 16 vCPUs (AMD EPYC, Intel Xeon).", "r²SCAN single points, saddles and vibrations along the guest's chains of hops, in VASP, 3 runs (113 atoms): 12,737 to 21,542 s each on 32 vCPUs (AMD EPYC, Intel Xeon).", "the guest in the host's atoms' places, on the learned potential PET-MAD-S 1.6, 3 runs (113 atoms): 2,399 to 2,740 s each on 32 vCPUs (Intel Xeon).", "r²SCAN single points of the guest's gas or crystal, in VASP (2 atoms): 526 s on 16 vCPUs (AMD EPYC).", "PBEsol single points of the guest's gas or crystal, in VASP (2 atoms): 488 s on 16 vCPUs (AMD EPYC).", "RPBE single points of the guest's gas or crystal, in VASP (2 atoms): 416 s on 16 vCPUs (AMD EPYC)."]}